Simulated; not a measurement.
{"formula": "ScFe3Rh4", "space_group": "P4/mmm", "property": "Bader charges", "method": {"name": "r²SCAN, with Bader's analysis of the density", "program": "our DFT code", "known_error": "In our tests on over 100 crystals, our DFT code's and VASP's mean charges of an element differed by 0.01 e in the median, and by about 0.3 e at most, in perchlorates, where our DFT code's match a calculation with all the electrons."}, "notes": ["Sites are numbered by element in the order of the structure's list, and are given only where an element's atoms differ by 0.05 e or more.", "A Bader charge is not an oxidation state: in a salt it's usually smaller, and in an alloy it also counts how the atoms share the space.", "Our own script averages the atoms' charges, and gives any maximum of the density on a bond between two like atoms of a non-metal or metalloid to those atoms.", "Electrons between the atoms, as in an electride, count as an atom's unless the density has a maximum there.", "The remaining notes are on the crystal's structure and ground state.", "r²SCAN puts the magnetic metals Cr, Fe and Co too low in energy beside many of their compounds, so one that has been made can seem unstable, most of all where that element is among its competing phases.", "r²SCAN can give a metal moments that are too large, or that the real one lacks, and can choose the wrong order."], "caution": "The crystal's structure or ground state is in some doubt; see the notes after the results.", "values": {"mean_charges_e": {"Sc": 1.58, "Fe": 0.61, "Rh": -0.85}, "charges_of_unlike_sites_e": {"Fe1": 0.65, "Fe2": 0.51, "Fe3": 0.67}, "mean_basin_volumes_Å3": {"Sc": 9.2, "Fe": 10.9, "Rh": 17.8}}, "structure": {"cell": {"a": 4.304, "c": 6.095}, "sites": [["Sc", "1a", 0, 0, 0], ["Fe", "1b", 0, 0, 0.5], ["Fe", "1c", 0.5, 0.5, 0], ["Fe", "1d", 0.5, 0.5, 0.5], ["Rh", "4i", 0, 0.5, 0.2602]], "relaxed_in": "r²SCAN", "starting_structure": "a calculated one from the Alexandria database"}, "ground_state": {"method": "r²SCAN", "program": "our DFT code", "energy_above_hull_meV_per_atom": 30, "magnetic_order": "ferromagnetic"}, "notes_on_the_results": {"notes": ["The remaining notes are on the crystal's structure and ground state.", "The ground state leaves out spin–orbit coupling, which is strong on Rh, and can change or remove the moments, and with them the order and any gap."]}, "run_times": {"this_property": ["Our DFT code, r²SCAN single point with Bader charges (8 atoms, 768 k-points, spin-polarised): 95 s on 4 vCPUs (AMD EPYC)."]}}